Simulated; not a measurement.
{"formula": "MgCu4Sn", "space_group": "F-43m", "property": "plasma frequency and Fermi velocity", "method": {"name": "r²SCAN", "program": "The DFT code and BoltzTraP2 26.3.1", "known_error": "In our tests on 28 metals, its plasma frequencies missed the measured ones by 13% in the median and were mostly too high, most of all in the magnets Fe and FeSn, at 1.7 and 2.6 times the measured."}, "notes": ["BoltzTraP2 interpolated the bands from 220 irreducible k-points. The sums over the Fermi surface are at 300 K, without spin–orbit coupling. The plasma frequency is Drude's, unscreened. All electrons are taken to have one mean free path λ, which isn't calculated. Correlations that make electrons heavier are left out."], "structure": {"cell": {"a": 6.989}, "sites": [["Mg", "4a", 0, 0, 0], ["Cu", "16e", 0.6255, 0.6255, 0.6255], ["Sn", "4c", 0.25, 0.25, 0.25]], "relaxed_in": "r²SCAN", "starting_structure": "a calculated one from the Materials Project"}, "values": {"plasma_frequency_eV": 4.27, "rms_fermi_velocity_1e5_m_per_s": 8.34, "resistivity_times_mean_free_path_1e-16_ohm_m2": 23.3}, "ground_state": {"method": "r²SCAN", "program": "dft", "energy_above_hull_meV_per_atom": 0, "magnetic_order": "none"}, "run_times": {"this_property": ["r²SCAN single point with band energies, 5 runs (6 atoms, 8×8×8 k-mesh): from 14 s (bands at 45 k-points) to 37 s (bands at 320 k-points) on 4 vCPUs, summing to 1.7 min.", "BoltzTraP2, band interpolation and Boltzmann transport, 3 runs (6 atoms, 3 bands): from 8 s (84 irreducible k-points) to 11 s (220 irreducible k-points) on 4 vCPUs (AMD EPYC), summing to 28 s.", "Together these used 8.8 vCPU-minutes."]}}